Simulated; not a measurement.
{"formula": "Zn2Te3O8", "space_group": "C2/c", "property": "point defect", "of": {"defect": "F on O's site", "site": ["O", "8f", 0.1971, 0.388, 0.1863]}, "method": {"name": "HSE06 supercell at one k-point, with the atoms held where r²SCAN left them after a search in PBEsol, and corrected for its size", "program": "VASP 6.6.1, with our DFT code for the band gap and the permittivities, and pydefect 0.10.1 for the correction", "known_error": "Twenty donors' levels were 0.13 eV from measured ones on average, but the eight deeper than 0.1 eV were 0.3 off and the worst 1.2."}, "notes": ["Only the nearest neighbours are listed, so longer bonds may be left out.", "The remaining notes are on the crystal's structure and ground state.", "The gap in r²SCAN is typically 20 to 30% too narrow, by our tests."], "caution": "Some of these results are doubtful; see the notes after them.", "structure": {"cell": {"a": 12.696, "b": 5.192, "c": 11.833, "beta": 99.71}, "sites": [["Zn", "8f", 0.2275, 0.2197, 0.3427], ["Te", "4e", 0, 0.8664, 0.25], ["Te", "8f", 0.1368, 0.2035, 0.0534], ["O", "8f", 0.0815, 0.0908, 0.3545], ["O", "8f", 0.1133, 0.1037, 0.6411], ["O", "8f", 0.1971, 0.388, 0.1863], ["O", "8f", 0.2355, 0.5179, 0.4624]], "relaxed_in": "r²SCAN", "starting_structure": "a measured one from the Crystallography Open Database"}, "values": {"host_band_gap_eV": 4.75, "stable_charges": [1, -1], "transition_levels": [{"charges": "+1/-1", "above_valence_band_eV": 3.27, "below_conduction_band_eV": 1.48}]}, "ground_state": {"method": "r²SCAN", "program": "our DFT code", "energy_above_hull_meV_per_atom": 0, "magnetic_order": "none"}, "notes_on_the_results": {"notes": ["Charges from +1 to −1 were calculated, in a supercell of 78 atoms whose images lie 10.0 Å apart. There, at one mean-value k-point, away from Γ, VASP relaxed 14 defect structures with PBEsol, and then, with r²SCAN, the best at each charge that the defect held. A relaxation stops, often at its first step in the second functional, once it is predicted to gain under 4 meV more in the first or 8 meV in the second, and that gain is counted. One that runs out of steps may have up to 50 meV left. The size correction (after Kumagai and Oba) uses a static permittivity of 10 to 29 by axis. Of three sites it is on the one that is lowest at a charge of +1, by 0.22 and 0.41 eV in PBEsol. Its other charges were started only there, and on another site its levels may differ. Of the four sites that O has, only three were calculated.", "VASP then ran HSE06 on three of the defect's structures and on the perfect cell, with the atoms held. Those are the states that were stable in r²SCAN or might become so, and the hybrid hasn't tested any other charge. The valence-band top is the perfect cell's highest level, moved by r²SCAN's step from its k-point to the true top, and the gap of 4.8 eV is HSE06's by our DFT code. These values leave out spin–orbit coupling, which narrows the ground state's gap by 0.03 eV.", "As the Fermi level rises through the gap, the defect's charge goes from +1 to −1. (+1/−1) lies 3.27 eV above the valence-band top and 1.48 eV below the conduction-band bottom. It takes more than one electron at once (negative U), and there the charge 0 lies 0.28 eV higher.", "Counting from the valence-band top, the study from r²SCAN's energies, in the same gap, has (+1/−1) at 3.16 eV.", "At a charge of +1, it has 1 Te at 2.14 Å and 2 Zn at 2.15 to 2.21 Å, where O had 1 Te at 1.89 Å and 2 Zn at 2.03 Å. At a charge of −1, it has 2 Zn at 1.96 to 1.98 Å, where O had 1 Te at 1.89 Å and 2 Zn at 2.03 Å (of which 1 Te is now 2.83 Å away), and lies 0.7 Å off the site, and one O atom has moved 0.9 Å away from the defect's site.", "HSE06 often makes so wide a gap too narrow, by a few tenths of an eV or, in the widest, by over 2 eV, so levels may lie further from one edge or both than is given, and one just inside the true gap may be missed."]}, "run_times": {"this_property": ["Our DFT code, r²SCAN single point (26 atoms, 24 k-points): 10 s on 4 vCPUs (AMD EPYC 9R45).", "Our DFT code, HSE06 single point with band energies (26 atoms, 16 k-points, bands at 4 k-points): 2.2 min on 16 vCPUs (AMD EPYC).", "Our DFT code, r²SCAN single point with band energies (26 atoms, 60 k-points, bands at 4 k-points): 21 s on 4 vCPUs (Intel Xeon 6975P-C).", "Our DFT code, r²SCAN DFPT Γ-point phonons, permittivity and Born charges with their ground state (26 atoms, 24 k-points, further k-points of its own for the field's response): 78 s on 16 vCPUs (Intel Xeon).", "pydefect, finite-size charge corrections, 15 runs: 2 to 4 s each on 4 vCPUs (AMD EPYC), summing to 40 s.", "Its runs, timed or not, include those on the perfect crystal, and the semilocal search for the defect's structures."]}}